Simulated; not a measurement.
{"formula": "Ca3Cu2O4Br2", "space_group": "I4/mmm", "property": "band gap and magnetic moments under pressure", "method": {"name": "r²SCAN+rVV10, from cells of slightly less and more volume with the shape and atoms relaxed, at 0 K", "program": "dft", "known_error": "In our tests of r²SCAN on nine mostly stiff crystals without moments, the gap's dE/d ln V was on average 1.0 eV from the measured one and its dE/dP 7 meV per GPa, though a soft crystal's error per GPa can be many times that, and those tests say nothing of a magnet's slopes."}, "notes": ["Its molecules, chains or layers are only weakly bound to one another, so the modulus, and any slope per GPa, is rough.", "The remaining notes are on the crystal's structure and ground state.", "Without a U, the gap in r²SCAN+rVV10 of a compound with moments on an open d shell can be several times too narrow.", "r²SCAN+rVV10 can choose the wrong magnetic order, or give one to a crystal that really has none."], "caution": "Some of these results are doubtful; see the notes after them.", "values": {"gap_slope_with_pressure_meV_per_GPa": 0.7, "gap_slope_with_log_volume_eV": -0.03, "least_direct_gap_slope_with_log_volume_eV": 0.38, "log_moment_slope_with_log_volume": 0.09, "hydrostatic_bulk_modulus_GPa": 35.6}, "structure": {"cell": {"a": 3.838, "c": 23.416}, "sites": [["Ca", "2a", 0, 0, 0], ["Ca", "4e", 0, 0, 0.1326], ["Cu", "4e", 0, 0, 0.4348], ["O", "8g", 0, 0.5, 0.0675], ["Br", "4e", 0, 0, 0.3078]], "relaxed_in": "r²SCAN+rVV10", "starting_structure": "a calculated one from the Materials Project"}, "ground_state": {"method": "r²SCAN+rVV10", "program": "dft", "energy_above_hull_meV_per_atom": 0, "band_gap_eV": 0.5, "magnetic_order": "antiferromagnetic"}, "notes_on_the_results": {"notes": ["With 2% less and more volume (steps of 0.02 in ln V), and the shape and atoms relaxed, in the same magnetic order, the pressure changes by +0.79 and −0.63 GPa, which is a bulk modulus of 35.6 GPa. Each 1% of volume changes a by 0.06% and c by 0.88%.", "The r²SCAN+rVV10 gap changes by +1 meV when squeezed and by 0 meV when stretched, so dE/d ln V is −0.03 eV and dE/dP is 0.7 meV per GPa.", "The least direct gap changes by −9 meV when squeezed and by +7 meV when stretched, so its dE/d ln V is 0.38 eV and its dE/dP is −10.8 meV per GPa.", "The integral of the spin density's size, which is 0.12 μB per atom, changes by −0.19% when squeezed and by +0.17% when stretched, so d ln m/d ln V is 0.09.", "A slope of under 1 eV in the volume is within the method's error, so even its sign is unsure."]}, "run_times": {"this_property": ["r²SCAN+rVV10 relaxation in a fixed cell, 6 runs (22 atoms, 128 k-points, spin-polarised): from 18 s (1 step) to 2.8 min (4 steps) on 16 vCPUs (AMD EPYC), summing to 5.6 min.", "r²SCAN+rVV10 single point with band energies, 3 runs (22 atoms, 128 k-points, bands at 30 k-points, spin-polarised): 22 to 30 s each on 16 vCPUs (AMD EPYC), summing to 80 s.", "Together these used 1.8 vCPU-hours."]}}